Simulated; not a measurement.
{"formula": "Sn7GeO16", "space_group": "Immm", "property": "core-level binding energy in X-ray photoemission", "of": {"line": "Sn 3d5/2"}, "method": {"name": "HSE06 without the valence electrons' spin–orbit coupling, with a core electron taken out of one atom in a supercell of 96 atoms, and the valence electrons relaxed (ΔSCF)", "program": "dft", "known_error": "In our tests without moments, this calculation in HSE06 put 15 measured lines of elements past Ti too low by 0.4 to 2.8 eV, so only differences between one element's crystals should be set against measurements."}, "notes": ["The hole leaves the supercell charged. The DFT code adds 0.46 eV for its periodic images, with the electrons' permittivity of 4.0 to 4.4 that it gives in r²SCAN.", "Counted from the valence band's top, an energy tells as much of that top as of the atom's charge, and a spectrum that is counted from the Fermi level would lie higher.", "The sites of Sn are numbered as the structure lists them, and a value without a site is the mean over its atoms.", "The energies are the calculation's own, with no measured line to set their scale. In the supercell, the DFT code's search for a lower state of the electrons was off. Satellites, vibrations and surfaces are left out.", "The remaining notes are on the crystal's structure and ground state.", "The gap of an oxide of Zn, Cd, In or tetravalent Sn in r²SCAN is often half the real one."], "values": {"binding_energy_from_the_valence_band_top_eV": 481.17, "binding_energy_from_the_valence_band_top_by_site_eV": {"Sn1": 481.1, "Sn2": 481.2, "Sn3": 481.22, "Sn4": 481.12}, "counted_from": "the valence band's top"}, "structure": {"cell": {"a": 6.671, "b": 6.682, "c": 12.634}, "sites": [["Sn", "2a", 0, 0, 0], ["Sn", "4i", 0, 0, 0.2544], ["Sn", "4j", 0.5, 0, 0.1233], ["Sn", "4j", 0.5, 0, 0.3765], ["Ge", "2c", 0.5, 0.5, 0], ["O", "4e", 0.3035, 0, 0], ["O", "4f", 0.2051, 0.5, 0], ["O", "8l", 0, 0.1872, 0.3849], ["O", "8l", 0, 0.1944, 0.1268], ["O", "8m", 0.3064, 0, 0.2491]], "relaxed_in": "r²SCAN", "starting_structure": "an ordered model of a disordered alloy, made by putting other elements into a structure from the Materials Project or the Crystallography Open Database and relaxing it with the learned potential PET-OMat"}, "ground_state": {"method": "r²SCAN", "program": "dft", "energy_above_hull_meV_per_atom": 20, "magnetic_order": "none"}, "notes_on_the_results": {"notes": ["The same calculation in plain r²SCAN gives a mean of 484.47 eV. Part of that difference is the core's own, and alike in all of the element's crystals."]}, "run_times": {"this_property": ["HSE06 single point (24 atoms, 32 k-points): 32 s on 16 vCPUs (AMD EPYC).", "r²SCAN DFPT permittivity and Born charges with their ground state (24 atoms, 72 k-points, further k-points of its own for the field's response): 77 s on 16 vCPUs (AMD EPYC).", "pydefect, image-charge correction: 2 s on 4 vCPUs (Intel Xeon).", "HSE06 ΔSCF core-level binding energy from a ground state and a spin-polarised core-hole run, 4 runs (96 atoms, 8 k-points): 19 to 60 min each on 32 vCPUs, summing to 2.5 h.", "r²SCAN single point (24 atoms, 32 k-points): 16 s on 4 vCPUs (AMD EPYC).", "r²SCAN ΔSCF core-level binding energy from a ground state and a spin-polarised core-hole run, 4 runs (96 atoms, 8 k-points): 96 s to 2.8 min each on 16 vCPUs (AMD EPYC), summing to 10 min.", "Together these used 82 vCPU-hours."]}}